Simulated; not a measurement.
{"formula": "(O2)BiF6", "space_group": "P-1", "property": "electronic permittivity and Born charges", "method": {"name": "HSE06 perturbation theory, with the ions held, on the structure from r²SCAN+rVV10, in its magnetic order", "program": "dft", "known_error": "In our tests of HSE06 on 15 magnetic insulators, beside four in which it gave no value or didn't finish, the electronic permittivity was typically 6% from the measured one, and no crystal's mean error was much over 10%, except in two compounds of Eu, whose values were 20 and 51% too high, but no tested crystal was molecular or hydrogen-bonded."}, "notes": ["The indices and the reflectance, at normal incidence, hold well below the gap and above the vibrations, and the polarisability is by Clausius and Mossotti's relation. A single permittivity is a mean over directions, and the single index and the reflectance follow from the mean electronic permittivity. The principal indices are listed lowest first, and the birefringence is their spread.", "Tensors have x along a and y in the plane of a and b, and a Born tensor is that of the atom at its site's listed position, with a row for each direction of the field. An element's sites are numbered in the structure's order.", "The structure's stability wasn't tested in HSE06.", "The values leave out spin–orbit coupling.", "The remaining notes are on the crystal's structure and ground state.", "r²SCAN+rVV10 can choose the wrong magnetic order, or give one to a crystal that really has none."], "caution": "Some of these results are doubtful; see the notes after them.", "values": {"electronic_permittivity": 2.72, "refractive_index": 1.65, "principal_refractive_indices": [1.515, 1.601, 1.816], "birefringence": 0.301, "reflectance_below_the_gap": 0.06, "electronic_polarisability_Å3_per_formula_unit": 10.5, "electronic_permittivity_tensor": [[2.77, 0.18, -0.28], [0.18, 2.52, -0.36], [-0.28, -0.36, 2.87]], "born_charges_e": [{"site": "Bi", "mean": 4.33, "tensor": [[4.08, 0.41, -0.65], [-0.01, 4.22, -0.4], [-0.02, -0.38, 4.69]]}, {"site": "O1", "mean": 0.81, "tensor": [[0.58, 0.3, -0.22], [0.42, 0.76, -0.29], [0.29, -0.47, 1.08]]}, {"site": "O2", "mean": 0.8, "tensor": [[0.95, -0.05, -0.22], [-0.06, 0.67, -0.21], [-0.87, -0.04, 0.79]]}, {"site": "F1", "mean": -0.99, "tensor": [[-0.89, 0.14, 0.2], [0.08, -0.85, 0.12], [0.42, 0.08, -1.22]]}, {"site": "F2", "mean": -0.96, "tensor": [[-0.7, 0.02, -0.08], [0.07, -0.69, 0.15], [-0.23, 0.03, -1.48]]}, {"site": "F3", "mean": -1.1, "tensor": [[-1.19, -0.79, 0.35], [-0.45, -1.32, 0.3], [0.25, 0.33, -0.79]]}, {"site": "F4", "mean": -0.91, "tensor": [[-0.77, -0.33, 0.09], [-0.28, -1.18, 0.11], [0.07, 0.21, -0.76]]}, {"site": "F5", "mean": -0.99, "tensor": [[-1.12, 0.38, 0.17], [0.31, -0.98, 0.1], [0.02, 0.11, -0.86]]}, {"site": "F6", "mean": -1.01, "tensor": [[-0.94, -0.09, 0.37], [-0.08, -0.62, 0.14], [0.06, 0.14, -1.45]]}]}, "structure": {"cell": {"a": 5.064, "b": 6.444, "c": 7.522, "alpha": 88.91, "beta": 95.77, "gamma": 83.37}, "sites": [["Bi", "2i", 0.3233, 0.277, 0.1983], ["O", "2i", 0.0395, 0.2036, 0.6019], ["O", "2i", 0.2576, 0.174, 0.658], ["F", "2i", 0.0099, 0.3883, 0.3317], ["F", "2i", 0.1109, 0.2958, 0.9616], ["F", "2i", 0.214, -0.007, 0.25], ["F", "2i", 0.4352, 0.5597, 0.1746], ["F", "2i", 0.3419, 0.8746, 0.8786], ["F", "2i", 0.4834, 0.7493, 0.5484]], "relaxed_in": "r²SCAN+rVV10", "starting_structure": "a calculated one from the Alexandria database"}, "ground_state": {"method": "r²SCAN+rVV10", "program": "dft", "energy_above_hull_meV_per_atom": 0, "magnetic_order": "antiferromagnetic", "kind_of_order_is_decided_in_this_method": false}, "notes_on_the_results": {"notes": ["Where the gap without exact exchange is narrow or closed, as it is here, HSE06's electronic permittivity can be far off. In our test on PbS, as HSE06 relaxed it, it was 24% too low.", "The remaining notes are on the crystal's structure and ground state.", "The crystal's relaxation moved far from the starting structure.", "Started from a learned potential's guess instead, DFT relaxes the crystal into another form, with space group P-1 and 14.21 Å³ per atom, which is 4 meV per atom lower.", "Where a spin is spread over several atoms, as here, the gap in r²SCAN+rVV10 was typically about half of HSE06's in our tests."]}, "run_times": {"this_property": ["HSE06 single point (18 atoms, 40 k-points, spin-polarised): 63 s on 16 vCPUs (Intel Xeon).", "HSE06 DFPT permittivity and Born charges with their ground state (18 atoms, 40 k-points, further k-points of its own for the field's response, spin-polarised): 7.8 min on 32 vCPUs (Intel Xeon).", "Together these used 4.4 vCPU-hours."]}}